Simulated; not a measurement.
{"formula": "Sr2Hf3S8", "space_group": "C2/m", "property": "electronic permittivity and Born charges", "method": {"name": "HSE06 perturbation theory, with the ions held, on the structure from r²SCAN+rVV10", "program": "dft", "known_error": "In our tests of HSE06 on 19 crystals without moments, the electronic permittivity was typically 2% from the measured one, and at worst 35% too low."}, "notes": ["The indices and the reflectance, at normal incidence, hold well below the gap and above the vibrations, and the polarisability is by Clausius and Mossotti's relation. A single permittivity is a mean over directions, and the single index and the reflectance follow from the mean electronic permittivity. The principal indices are listed lowest first, and the birefringence is their spread.", "Tensors have x along a and y in the plane of a and b, and a Born tensor is that of the atom at its site's listed position, with a row for each direction of the field. An element's sites are numbered in the structure's order.", "The structure's stability wasn't tested in HSE06.", "The values leave out spin–orbit coupling.", "The remaining notes are on the crystal's structure and ground state.", "The gap in r²SCAN+rVV10 is typically 20 to 30% too narrow, by our tests."], "caution": "Some of these results are doubtful; see the notes after them.", "structure": {"cell": {"a": 14.247, "b": 7.526, "c": 6.453, "beta": 108.59}, "sites": [["Sr", "4i", 0.2624, 0, 0.8335], ["Hf", "2a", 0, 0, 0], ["Hf", "4h", 0, 0.2627, 0.5], ["S", "4i", 0.1033, 0, 0.402], ["S", "4i", 0.3878, 0, 0.5468], ["S", "8j", 0.1049, 0.2332, 0.8981]], "relaxed_in": "r²SCAN+rVV10", "starting_structure": "a calculated one from the Alexandria database"}, "values": {"electronic_permittivity": 5.37, "refractive_index": 2.32, "principal_refractive_indices": [2.142, 2.382, 2.416], "birefringence": 0.274, "reflectance_below_the_gap": 0.158, "electronic_polarisability_Å3_per_formula_unit": 46.4, "electronic_permittivity_tensor": [[4.66, 0, -0.27], [0, 5.84, 0], [-0.27, 0, 5.6]], "born_charges_e": [{"site": "Sr", "mean": 2.69, "tensor": [[3.55, 0, 0.46], [0, 2.13, 0], [0.66, 0, 2.4]]}, {"site": "Hf1", "mean": 5.05, "tensor": [[3.94, 0, -2.0], [0, 4.74, 0], [-2.38, 0, 6.47]]}, {"site": "Hf2", "mean": 4.59, "tensor": [[2.42, 0, -0.14], [0, 6.48, 0], [-0.05, 0, 4.85]]}, {"site": "S1", "mean": -2.5, "tensor": [[-1.56, 0, 0.09], [0, -2.79, 0], [0.14, 0, -3.15]]}, {"site": "S2", "mean": -2.44, "tensor": [[-2.25, 0, 0.53], [0, -3.85, 0], [0.51, 0, -1.2]]}, {"site": "S3", "mean": -2.43, "tensor": [[-2.06, -0.62, 0.03], [-0.73, -2.17, 0.5], [-0.04, 0.38, -3.07]]}]}, "ground_state": {"method": "r²SCAN+rVV10", "program": "dft", "energy_above_hull_meV_per_atom": 33, "magnetic_order": "none"}, "notes_on_the_results": {"notes": ["Those differ slightly, which adds to the error of any difference between the runs, and can by itself fail a check.", "The field's k-mesh was a little too coarse. So HSE06's response is corrected by two thirds of the change that r²SCAN shows from that mesh to a converged one, since HSE06's electronic permittivity changed by about that share in our tests. Uncorrected, the mean electronic permittivity is 5.26."]}, "run_times": {"this_property": ["HSE06 single point (13 atoms, 16 k-points): 15 s on 16 vCPUs (AMD EPYC).", "HSE06 DFPT permittivity and Born charges with their ground state (13 atoms, 16 k-points): 18 min on 16 vCPUs (AMD EPYC).", "r²SCAN DFPT permittivity and Born charges with their ground state (13 atoms, 16 k-points): 67 s on 16 vCPUs (AMD EPYC).", "r²SCAN DFPT permittivity and Born charges with their ground state (13 atoms, 48 k-points, further k-points of its own for the field's response): 29 s on 16 vCPUs (AMD EPYC).", "Together these used 5.2 vCPU-hours."]}}